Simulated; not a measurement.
{"formula": "Cu5As2", "space_group": "Ibam", "property": "surface energy and work function", "of": {"face": "(0 1 0)", "terminations": ["Cu, with Cu at 1.19 Å and As at 1.34 Å beneath it as cut", "Cu, with As at 0.15 Å beneath it as cut"]}, "method": {"name": "r²SCAN on a slab", "program": "dft", "known_error": "In our r²SCAN tests, work functions were 0.2 eV too low on average and up to 0.7 (37 faces of 16 crystals), and five elements' mean surface energies within 21% of measurement; compounds' are untested."}, "notes": ["The surface stress is rough: in our test on one face of a metal, it went from 0.8 to 1.9 N/m with the mesh and the thickness.", "The cut breaks 24.4 Cu–As (2.53 to 2.54 Å) and 18.3 Cu–Cu (2.59 to 2.64 Å) bonds per nm², for the two new faces together.", "The slab's two sides differ, so its energy and stress are their means, and any pair of numbers is in the order of the terminations.", "The slab is bare and stoichiometric. A learned potential (PET-OMat) chose its cut and starting positions, from which r²SCAN relaxed it, with its middle held. A reconstruction may have been missed, and no other thickness was tried."], "values": {"mean_surface_energy_J_per_m2": 0.91, "work_function_eV": [4.6, 4.87], "mean_tensile_surface_stress_averaged_over_directions_N_per_m": 2.4, "outer_atoms_move_out_from_slab_middle_A": [{"Cu": -0.31}, {"Cu": -0.27}]}, "structure": {"cell": {"a": 5.937, "b": 11.457, "c": 5.531}, "sites": [["Cu", "4a", 0, 0, 0.25], ["Cu", "8g", 0, 0.2303, 0.25], ["Cu", "8j", 0.1909, 0.3961, 0], ["As", "8j", 0.2242, 0.6172, 0]], "relaxed_in": "r²SCAN", "starting_structure": "a measured one from the Crystallography Open Database", "slab": {"atoms": 28, "thickness_A": 11.5, "surface_cell": {"a": 5.53, "b": 5.94, "gamma": 90.0}}}, "ground_state": {"method": "r²SCAN", "program": "dft", "energy_above_hull_meV_per_atom": 52, "magnetic_order": "none"}, "notes_on_the_results": {"notes": ["Another cut of this face gives 0.74 J/m²."]}, "run_times": {"this_property": ["The learned potential PET-OMat, first guess at the structure, which DFT may not use (14 atoms): 11 s on 4 vCPUs (AMD EPYC).", "The learned potential PET-OMat, screening and relaxations of candidate slabs, 4 runs (at most 112 atoms): from 75 s (1 face) to 7.3 min (14 faces) on 16 vCPUs (AMD EPYC), summing to 12 min.", "r²SCAN relaxation in a fixed cell, 5 runs (cell with vacuum): from 36 s (28 atoms, 49 k-points, 5 steps) to 2.7 min (56 atoms, 25 k-points, 14 steps) on 16 vCPUs (AMD EPYC), summing to 7.0 min.", "r²SCAN single point, 10 runs: from 40 s (14 atoms, 1,300 k-points) to 2.1 min (84 atoms, 40 k-points, cell with vacuum) on 16 vCPUs (AMD EPYC), summing to 11 min.", "Together these used 8.1 vCPU-hours.", "These runs were for 5 cuts of its faces together."]}}